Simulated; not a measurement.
{"material": "amorphous Sb₃₃In₁₁Se₅₆", "family": "infrared chalcogenide glasses", "design": {"base": "Se", "second": "Sb", "second_percent": 33, "third": "In", "third_percent": 11, "fourth": null, "fourth_percent": 0}, "nominal_atomic_percent": {"In": 11.0, "Sb": 33.0, "Se": 56.0}, "method": "One cell of this glass, which learned potentials quenched from the melt and DFT then relaxed. One cell's values scatter about the glass's. The melts were cooled under a load, which was chosen to bring six trial glasses near their measured densities. So fast a quench leaves more disorder than a real glass has, and the composition may really crystallise or unmix. VASP then calculated the cells in r²SCAN+rVV10 at one k-point, without spin. A cell counts as relaxed if no force is over 0.15 eV/Å. A learned potential proposes how the ions follow a strain or a field, and directions in which it slides are pinned. That can leave one cell's modulus a fifth too high. The moduli are Voigt's averages, an upper bound. Neighbours are counted within 0.4 Å of the sum of their covalent radii but not across four-membered rings, and their means are over the atoms. The mean bond length averages each kind of bond's median. The formation energy is from the elements' crystals and molecules, whose runs had their own cutoff and k-meshes, with no correction. The electrons' responses are plain r²SCAN's. The spectrum is of independent electrons on a finer mesh, with the empty bands raised by HSE06's shift. Tauc's line is fitted where α is 100,000 to 400,000 per cm. The index is at 1550 nm, from that spectrum alone. The index leaves out the defects' absorption, below the Tauc gap or under 0.25 eV in r²SCAN. A nearly gapless cell's index can be a fifth from the others'.", "check_against_measurements": {"summary": "Against measurements on chalcogenide films and glasses, this method's mean error, and its root-mean-square error in a change, were: density 3% low and 4% (32 cases, and 1 with no value); Young's modulus 14% low and 20% (32 cases); index 7% high and 11% (18 cases); dielectric constant κ 4% high and 24% (8 cases, and 2 with no value); Tauc gap 22% low and 29% (27 cases). Over amorphous materials of all sorts, they were 1% high and 2% for 50 bond lengths, and 1% high and 13% for 53 coordination numbers. Between like materials the Tauc gap did no better than predicting no change. There were too few cases to judge dielectric constant κ. No formation energy or thermal conductivity was compared.", "properties": {"density": {"bar": "met", "least_change_taken_as_resolved": "10%"}, "Young's modulus": {"bar": "missed, with an error in a change of 20%, against a bar of 13% and 44% for predicting no change", "least_change_taken_as_resolved": "22%"}, "refractive index": {"bar": "missed, with an error in a change of 11%, against a bar of 3.5% and 22% for predicting no change", "least_change_taken_as_resolved": "13%"}, "mean bond length": {"bar": "missed, with an error in a change of 2.7% among films, against a bar of 2% and 22% for predicting no change", "least_change_taken_as_resolved": "4%"}, "mean coordination number": {"bar": "missed, with an error in a change of 13% (15% among films), against a bar of 10% and 69% for predicting no change", "least_change_taken_as_resolved": "17%"}}, "failed": {"Tauc gap, between like materials": "an error in a change of 29%, against a bar of 9% and 24% for predicting no change"}}, "atoms_in_the_cell": {"In": 11, "Sb": 33, "Se": 56}, "density_g_per_cm3": 5.454, "youngs_modulus_gpa": 28.605, "mean_coordination": 2.94, "mean_bond_length_angstrom": 2.69, "formation_energy_ev_per_atom": -0.27, "bulk_modulus_gpa": 22.781, "shear_modulus_gpa": 11.081, "failures": [], "structure_from_the_learned_potential": {"cubic_cell_side_angstrom": 14.175, "positions_angstrom": {"In": [[5.273, 8.278, 12.515], [12.397, 9.376, 12.739], [1.443, 9.547, 11.126], [3.499, 9.843, 3.216], [3.3, 6.126, 9.308], [11.696, 2.661, 5.52], [8.326, 1.204, 7.254], [8.31, 10.289, 12.957], [5.801, 11.378, 6.545], [9.966, 10.382, 6.198], [1.429, 6.898, 2.796]], "Sb": [[13.361, 13.746, 2.347], [0.111, 1.184, 7.902], [14.011, 9.652, 4.497], [4.996, 5.061, 6.336], [13.241, 6.364, 9.485], [5.271, 11.615, 10.711], [13.537, 4.303, 4.243], [11.392, 6.395, 4.352], [11.068, 10.368, 1.82], [6.029, 0.316, 3.684], [9.517, 7.171, 10.566], [11.671, 13.194, 11.909], [5.356, 1.504, 9.307], [2.669, 2.378, 6.945], [14.165, 1.552, 13.865], [8.268, 3.991, 3.921], [2.721, 13.287, 2.502], [13.542, 3.866, 1.403], [1.915, 2.611, 4.111], [3.924, 0.347, 13.3], [9.618, 13.938, 2.974], [13.306, 10.424, 8.058], [4.871, 4.263, 12.414], [8.885, 3.208, 10.56], [8.211, 5.971, 14.042], [12.038, 5.711, 13.952], [14.166, 5.219, 11.985], [7.281, 10.5, 3.026], [8.3, 13.677, 11.149], [2.6, 12.615, 7.731], [8.611, 7.404, 7.783], [12.876, 2.659, 11.453], [5.518, 6.735, 2.663]], "Se": [[9.837, 4.453, 5.984], [12.713, 11.78, 13.844], [3.371, 7.985, 1.353], [11.028, 8.006, 7.002], [10.041, 5.442, 2.351], [10.001, 11.384, 11.024], [2.091, 4.889, 7.116], [7.027, 5.601, 11.629], [3.934, 13.039, 5.529], [11.929, 12.113, 3.792], [9.54, 9.133, 3.835], [9.809, 0.405, 13.09], [10.206, 8.542, 13.841], [0.619, 11.75, 6.318], [1.317, 7.908, 9.073], [0.743, 1.454, 10.39], [7.903, 12.267, 4.885], [6.455, 2.16, 5.464], [6.331, 4.638, 1.202], [6.786, 8.552, 0.433], [3.892, 10.454, 8.258], [11.863, 8.554, 10.232], [1.869, 8.14, 5.071], [10.213, 4.001, 13.351], [1.082, 10.782, 2.529], [1.988, 13.04, 14.13], [0.485, 8.313, 13.187], [7.28, 3.403, 8.433], [6.882, 13.365, 8.289], [13.086, 7.855, 2.555], [7.704, 1.21, 1.873], [5.145, 7.194, 7.845], [7.002, 9.223, 10.837], [1.649, 4.931, 1.131], [10.291, 0.527, 5.606], [9.087, 11.856, 1.051], [10.555, 5.055, 9.424], [3.762, 5.283, 4.003], [4.002, 1.547, 2.423], [3.612, 10.389, 12.361], [11.391, 12.065, 7.574], [7.165, 6.129, 4.948], [0.297, 0.563, 4.551], [6.563, 1.688, 11.647], [2.371, 2.471, 13.308], [0.164, 11.618, 10.144], [3.749, 3.644, 10.164], [11.467, 1.298, 1.86], [3.528, 13.817, 10.79], [7.934, 9.953, 7.766], [10.062, 1.128, 9.387], [4.822, 11.853, 1.925], [12.91, 3.309, 7.763], [3.439, 6.505, 12.107], [5.524, 9.256, 4.798], [6.584, 12.391, 12.986]]}}, "structure_relaxed_by_dft": {"cubic_cell_side_angstrom": 14.349, "positions_angstrom": {"In": [[5.257, 8.498, 12.906], [12.51, 9.372, 12.985], [1.442, 9.639, 11.288], [3.617, 10.111, 2.923], [3.348, 6.207, 9.66], [11.781, 2.808, 5.573], [8.591, 1.616, 7.236], [8.599, 10.52, 13.03], [5.727, 11.759, 6.617], [9.794, 10.327, 6.465], [1.519, 6.727, 3.103]], "Sb": [[13.535, 13.781, 2.021], [0.102, 1.249, 7.858], [14.257, 9.751, 4.475], [4.652, 5.145, 6.452], [13.469, 6.283, 9.597], [5.399, 11.69, 10.896], [13.7, 4.27, 4.168], [11.753, 6.868, 4.243], [11.17, 10.482, 1.918], [6.368, 0.593, 3.741], [9.992, 7.708, 9.941], [11.847, 13.216, 11.843], [5.463, 1.373, 9.339], [2.607, 2.428, 6.855], [0.076, 1.535, 13.906], [8.313, 4.387, 4.273], [2.975, 13.518, 2.944], [13.724, 3.829, 1.294], [1.914, 2.78, 4.0], [4.05, 0.333, 13.591], [9.851, 14.212, 3.082], [13.505, 10.433, 7.948], [5.011, 4.342, 12.561], [8.845, 3.235, 10.756], [8.374, 5.871, 14.271], [12.166, 5.665, 14.025], [14.33, 5.124, 12.105], [7.193, 10.552, 3.171], [8.474, 13.825, 11.103], [2.395, 12.842, 7.892], [7.553, 7.292, 7.774], [13.139, 2.579, 11.452], [5.576, 6.911, 2.477]], "Se": [[9.789, 4.29, 6.391], [12.812, 11.875, 13.851], [3.358, 7.95, 1.431], [10.484, 7.845, 7.351], [10.299, 5.478, 2.646], [10.162, 11.405, 10.979], [2.048, 4.956, 7.27], [7.218, 5.602, 11.851], [3.982, 13.668, 5.883], [12.12, 12.264, 3.683], [10.045, 9.109, 3.995], [10.02, 0.266, 13.078], [10.201, 8.474, 13.752], [0.569, 11.906, 6.25], [1.392, 7.912, 9.295], [0.882, 1.476, 10.326], [8.052, 12.219, 5.064], [6.506, 2.365, 5.614], [6.314, 4.694, 1.254], [6.853, 8.464, 0.615], [3.835, 10.801, 8.358], [12.42, 8.652, 10.356], [1.684, 8.097, 5.306], [10.269, 3.923, 13.68], [1.166, 10.939, 2.531], [2.267, 13.18, 0.348], [0.51, 8.448, 13.414], [7.212, 3.512, 8.686], [7.049, 13.769, 8.264], [13.386, 7.904, 2.454], [8.166, 1.759, 2.229], [4.771, 7.468, 7.783], [7.011, 9.256, 11.175], [1.619, 5.0, 1.125], [10.537, 0.512, 5.662], [9.078, 11.808, 1.167], [10.765, 5.28, 9.872], [3.776, 5.17, 3.997], [4.253, 1.496, 2.477], [3.614, 10.587, 12.529], [11.475, 11.974, 7.581], [7.136, 6.621, 5.264], [0.655, 0.359, 4.095], [6.73, 1.588, 11.682], [2.438, 2.417, 13.439], [0.238, 11.654, 10.036], [3.866, 3.753, 10.309], [11.677, 1.27, 1.864], [3.717, 13.93, 11.04], [7.528, 9.916, 7.835], [10.131, 1.243, 9.422], [5.299, 11.922, 1.906], [13.028, 3.364, 7.88], [3.568, 6.571, 12.42], [5.192, 9.623, 4.916], [6.789, 12.542, 13.044]]}}, "run_times": ["melt and quench on a learned NEP in LAMMPS, and an anneal on PET-MAD-S 1.6, 6 runs (100 atoms): 1,189 to 2,197 s each on 4 vCPUs (AMD EPYC).", "r²SCAN+rVV10 relaxation in VASP, 6 runs (100 atoms): 815 to 1,706 s each on 16 vCPUs (AMD EPYC, Intel Xeon).", "r²SCAN response to a field in VASP, 4 runs (100 atoms): 2,097 to 3,940 s each on 16 vCPUs (AMD EPYC).", "r²SCAN+rVV10 force constants in VASP, 4 runs (100 atoms): 498 to 772 s each on 16 vCPUs (AMD EPYC).", "r²SCAN+rVV10 elastic constants in VASP, 6 runs (100 atoms): 589 to 1,588 s each on 16 vCPUs (AMD EPYC, Intel Xeon).", "HSE06 levels in VASP, 4 runs (100 atoms): 148 to 294 s each on 16 vCPUs (AMD EPYC, Intel Xeon).", "r²SCAN optical spectrum in VASP, 4 runs (100 atoms): 462 to 715 s each on 16 vCPUs (AMD EPYC)."]}